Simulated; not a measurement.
{"formula": "CoNiZnGe", "space_group": "F-43m", "property": "optical response and colour of a metal", "method": {"name": "r²SCAN", "program": "dft", "known_error": "In our tests on 21 metals, its reflectance near 633 nm missed the measured one by 4 percentage points in the median, but by 19 to 28 in copper, TiN and AuAl₂, and in an earlier test by 38 in VN."}, "notes": ["The spectrum is that of independent particles, without local fields or spin–orbit coupling. The free electrons' damping isn't calculated, but taken as 0.1 eV. The transitions between bands are smeared by 0.1 eV, and their lifetimes, which would smooth peaks and dips, are left out.", "A reflectance is a flat surface's at normal incidence, and the colour is that of its mirror reflection in daylight. They and ε are means over polarisations. The film is free-standing and has that mean ε, and the sunlight is AM1.5G. The sphere is far smaller than the wavelength, and a value for a range is a mean over photon energy. The dip is the lowest clear local minimum from 390 to 750 nm, and its place is only rough.", "These are the figures of the magnetic order that is given, and can change much with that order. The plasma energy and colour can be far off if the moments are false.", "The lowest plasmon is taken as the first energy at which ε₁ rises through zero with an ε₂ under 2, or under 5 if that zero is sharp. The strongest peak of energy loss can lie far higher. Over 8 eV ε₁ often grazes zero, so the plasmon can be many eV wide, and another zero could have counted. Its energy hasn't been tested against measurement.", "The remaining notes are on the crystal's structure and ground state.", "r²SCAN puts the magnetic metals Cr, Fe and Co too low in energy beside many of their compounds, so one that has been made can seem unstable, most of all where that element is among its competing phases.", "r²SCAN can give a metal moments that are too large, or that the real one lacks, and can choose the wrong order."], "values": {"unscreened_plasma_energy_of_free_electrons_eV": 6.14, "lowest_plasmon_eV": 18.74, "interband_onset_eV": null, "reflectance_percent": {"450 nm": 47, "550 nm": 46, "633 nm": 46, "650 nm": 46}, "permittivity_at_633_nm": {"ε1": 2.3, "ε2": 15}, "dip_in_reflectance": {"wavelength_nm": 720, "reflectance_percent": 44}, "interband_ε2": {"0.5 eV": 8.5, "0.75 eV": 7.8, "1 eV": 10, "1.25 eV": 11, "1.5 eV": 11, "2 eV": 14, "3 eV": 12, "5 eV": 8.9}, "colour_CIELAB": {"L*": 73, "a*": -1, "b*": -1, "C*": 2}, "sunlight_absorbed_by_an_opaque_piece_percent": 44, "daylight_through_a_10_nm_film_percent": 29, "absorption_of_a_small_sphere_in_water_um2_per_um3": {"400 to 700 nm": 17, "700 to 1350 nm": 9.2}, "mean_interband_ε2_from_800_to_2500_nm": 9.7}, "structure": {"cell": {"a": 5.742}, "sites": [["Co", "4a", 0, 0, 0], ["Ni", "4b", 0.5, 0.5, 0.5], ["Zn", "4c", 0.25, 0.25, 0.25], ["Ge", "4d", 0.75, 0.75, 0.75]], "relaxed_in": "r²SCAN", "starting_structure": "a calculated one from the Alexandria database"}, "ground_state": {"method": "r²SCAN", "program": "dft", "energy_above_hull_meV_per_atom": 51, "magnetic_order": "ferromagnetic"}, "notes_on_the_results": {"notes": ["The mean ε₁ first rises through zero at 1.56 eV, but with an ε₂ of 13 that is too damped to count as a plasmon. The lowest zero that is sharp, or has little loss, is the plasmon at 18.74 eV.", "Up to 8 eV, the mean ε₂ of the transitions between bands has local peaks of 15 at 2.4 eV, 12 at 4.6 eV and 18 at 6.2 eV. It is already over 1 at 0.3 eV, the lowest energy that is looked at, so no onset is given. A clear window, in which it stays under 1 just above the plasmon, is looked for only where the plasmon lies under 5 eV.", "Between 0.5 and 5 eV, a small sphere of it in water absorbs with its most prominent peak at 3.44 eV, where its cross-section for each volume is 36 μm² per μm³ and ε is 0.77 + 8.0i. The sphere's plasmon needs ε₁ near −3.5 and a small ε₂."]}, "run_times": {"this_property": ["r²SCAN single point with independent-particle optics (4 atoms, 16×16×16 k-mesh, 59 bands, k·p interpolation between the k-points, spin-polarised): 36 s on 4 vCPUs (AMD EPYC)."]}}